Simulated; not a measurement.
{"material": "amorphous SiO₂/largely crystalline HfO₂ with an oxide layer of 75% Ti and 25% Pm", "family": "dipole layers between amorphous silica and largely crystalline hafnia", "design": {"dopant": "Ti", "codopant": "Pm", "share": 25}, "added_cations_1e14_per_cm2": {"Pm": 1.81, "Ti": 5.44}, "method": "Learned potentials made this structure. NEP89 quenched the two films, and PET-MAD relaxed them, and then, with every mass set to 25 u, melted the middle of the stack at 5000 K, held it at 3200 K for 4.5 ps, cooled it to 1400 K in 9 ps and then to 100 K, and relaxed it. r²SCAN in our DFT code at 500 eV (PAW, Γ point, dipole correction) then relaxed it for up to 12 steps, towards 0.12 eV/Å. Atoms tagged 0 stayed where the potentials put them, and those tagged 2 moved as one body. The undoped stacks' and crystalline oxides' values were calculated beforehand in our DFT code, with the same PAW files. A threshold shift is the vacuum step of a blank, which is the same stack with a layer of HfO₂, less this stack's. The learned potential is poor for open 4f shells, so it melted La in place of Pm, and only the DFT relaxation tells the two apart. There Pm is trivalent, with its 4f electrons held in the core, so their levels are left out of the gap.", "check_against_measurements": "This method missed its check: for six elements, differences between mean shifts were 0.32 V off, where 0.25 was allowed and predicting no change gives 0.44. That supports a large change's direction, and not its size. The other quantities are unchecked. No measured shift was compared for Pm. Measured with Ti alone, in other stacks: about +0.25 V for 1 nm of its oxide (Maeng et al., Applied Physics Letters 96, 082905, 2010).", "limits": "There is no silicon channel, gate metal or fixed charge, and the layer was put at the interface by hand. The potentials have no explicit long-range electrostatics. PET-MAD's energies favour large dipoles more than r²SCAN's do, so it probably exaggerates differences between layers. The slab's free faces can set its gap. The melt's height is fixed by an assumed volume for each oxide, which the added thickness mostly repeats.", "note": "This is one small glass. Its step scatters from glass to glass by 0.6 to 1.2 V, depending on the layer, so only the mean of many is a prediction. A state's shares are as our DFT code divides it among the atoms, and another division would give other shares.", "caution": "Some of these results are doubtful; see the notes after them.", "zero_of_the_shifts": "The blank only adds HfO₂ to HfO₂, which should shift nothing, yet its vacuum step lies 0.26 ± 0.05 V from that of the stack with no layer, for an unknown cause. So the zero of these shifts is unsure by about that much, and those from the blank were mostly more negative than the measured ones. This layer's mean shift is negative from the blank and positive from the stack with no layer, so the calculation doesn't show which way it moves a threshold.", "threshold_shift_of_all_cells_V": {"mean": -0.133, "standard_error": 0.073, "cells": 127, "mean_from_the_stack_with_no_layer": 0.135}, "r2SCAN": {"vacuum_step_hafnia_less_silica_eV": -2.144, "slab_gap_eV": 3.107, "highest_filled_state_shares": {"O": 0.95, "Si": 0.03, "Hf": 0.0, "Ti": 0.0, "Pm": 0.01}, "lowest_empty_state_shares": {"O": 0.21, "Si": 0.0, "Hf": 0.06, "Ti": 0.73, "Pm": 0.0}, "threshold_shift_V": 1.054, "largest_force_left_eV_per_angstrom": 0.089, "dopants": {"Pm": {"effective_coordination_number": 3.95, "oxygen_bond_angstrom": 2.29, "share_of_its_oxygens_on_Si": 0.62, "share_of_its_oxygens_on_Hf": 0.12}, "Ti": {"effective_coordination_number": 4.43, "oxygen_bond_angstrom": 1.864, "share_of_its_oxygens_on_Si": 0.35, "share_of_its_oxygens_on_Hf": 0.65}}, "Si_O_Si_bridges": 39, "oxygens_on_one_Si": 18, "O_O_bonds": 0}, "structure_from_the_learned_potentials": {"cell_angstrom": [10.5, 10.5, 29.0], "elements": "O O O Si O O Si Si O O O O O O Si O O Si Si O O O Si O O Si Si Si Si O O O Si Si O O O O O O O O O Si O Si O O O O O O Si Si Si O Si O Si O Si O O Si O Si Si O O O O O O O Hf Hf O O O Hf O O O Hf O Hf Hf O O O O Hf O Hf O O Hf O Hf O Hf O O Hf O Hf O O O O O O Hf O O O O Hf Hf Hf O O O O O Hf O Hf O O O Hf Hf Hf O O Hf O Hf O O O O O Ti O O Ti O O O O O O O Ti O Ti Pm Pm O O O O O Ti Ti", "tags": "01010100010011000111100111110000001010000111001100110011100000001111001121211112211112222111111121111222212212222111221122211112121121122122112111111111111111111111111", "positions_angstrom": [[1.491, 1.993, 8.779], [2.094, 4.341, 10.074], [9.067, 2.102, 5.273], [3.745, 7.686, 11.94], [9.126, 8.83, 7.43], [3.22, 6.162, 11.715], [10.117, 4.784, 8.154], [3.852, 3.66, 6.442], [1.049, 8.034, 7.497], [4.32, 8.222, 10.508], [8.272, 7.332, 5.43], [5.706, 0.946, 8.0], [7.489, 2.287, 9.526], [0.31, 10.167, 8.841], [5.2, 6.271, 7.056], [8.322, 10.027, 5.235], [3.523, 3.583, 8.002], [0.667, 0.924, 9.774], [4.302, 5.79, 14.096], [2.839, 5.871, 14.95], [8.515, 9.639, 12.25], [2.605, 4.09, 5.529], [10.39, 8.672, 8.433], [1.497, 0.274, 11.012], [8.726, 3.533, 11.871], [8.426, 2.304, 10.879], [7.204, 10.288, 11.553], [2.634, 5.104, 16.402], [1.323, 4.971, 5.904], [8.034, 4.657, 5.626], [4.728, 7.453, 6.05], [4.507, 6.543, 8.504], [7.152, 0.854, 8.751], [3.943, 8.838, 6.346], [2.222, 7.035, 9.552], [4.949, 4.838, 6.352], [9.81, 4.846, 9.709], [9.481, 3.463, 7.45], [6.614, 1.457, 5.554], [8.233, 0.871, 7.532], [0.058, 4.29, 5.164], [7.161, 10.174, 9.897], [0.663, 9.852, 13.434], [3.624, 7.745, 9.096], [1.112, 4.947, 7.532], [1.286, 8.006, 5.885], [9.824, 1.588, 10.427], [3.732, 2.361, 10.366], [4.82, 10.1, 5.92], [6.773, 6.34, 7.317], [9.454, 1.468, 13.809], [9.912, 7.806, 9.711], [9.26, 3.594, 5.833], [5.319, 1.043, 6.409], [2.734, 3.022, 9.303], [0.721, 6.12, 11.545], [1.959, 10.276, 12.494], [9.29, 6.03, 7.515], [9.034, 8.709, 5.806], [0.013, 8.662, 5.156], [8.076, 6.075, 6.434], [2.578, 8.879, 5.496], [1.52, 6.485, 5.407], [8.101, 0.973, 5.909], [5.856, 9.865, 12.38], [2.046, 5.828, 10.652], [8.367, 6.675, 13.659], [8.408, 6.516, 12.033], [3.565, 8.89, 7.925], [4.25, 2.17, 6.013], [2.967, 0.868, 13.06], [7.354, 1.401, 11.809], [6.915, 5.484, 23.137], [9.563, 5.2, 18.456], [4.203, 5.722, 23.237], [4.016, 5.368, 19.518], [5.808, 3.11, 16.669], [2.706, 1.089, 19.854], [0.386, 7.87, 17.913], [4.32, 1.819, 23.276], [8.227, 0.37, 23.279], [4.033, 0.97, 17.724], [0.097, 5.132, 21.257], [9.659, 8.817, 19.456], [4.403, 8.419, 15.562], [6.985, 7.412, 22.451], [1.421, 3.678, 21.668], [5.282, 7.434, 23.67], [0.001, 3.602, 23.256], [4.322, 8.868, 18.045], [3.549, 5.969, 17.511], [2.768, 2.51, 18.374], [6.782, 8.584, 16.496], [9.989, 3.772, 16.953], [8.368, 1.412, 20.86], [0.631, 2.41, 17.998], [9.578, 9.192, 23.072], [2.506, 6.592, 20.117], [6.446, 2.382, 18.528], [0.032, 7.304, 20.318], [9.779, 1.445, 19.303], [8.044, 8.17, 23.844], [8.33, 6.294, 21.306], [9.194, 5.221, 22.831], [5.71, 2.068, 21.844], [4.234, 10.268, 19.477], [2.734, 2.228, 22.195], [4.914, 5.509, 21.422], [0.368, 10.348, 19.988], [2.349, 5.134, 22.674], [2.998, 0.111, 23.436], [8.502, 9.125, 21.362], [6.405, 3.99, 21.689], [7.091, 5.651, 17.154], [3.315, 9.513, 21.117], [4.565, 3.411, 19.076], [10.277, 6.881, 23.317], [4.193, 9.048, 22.906], [5.892, 9.089, 14.276], [5.392, 7.236, 17.093], [4.651, 3.769, 23.751], [5.511, 0.129, 23.397], [8.038, 3.409, 22.735], [8.482, 2.657, 18.332], [9.514, 9.543, 15.606], [7.793, 5.967, 19.174], [7.378, 0.044, 14.807], [9.405, 1.913, 22.614], [4.47, 4.398, 13.381], [0.226, 0.464, 23.224], [6.964, 4.086, 19.833], [8.868, 3.363, 13.906], [6.847, 0.229, 21.771], [0.847, 6.199, 18.891], [2.121, 9.916, 16.213], [2.896, 7.462, 23.132], [1.707, 0.332, 21.703], [4.857, 0.486, 15.059], [1.313, 6.939, 21.925], [5.818, 8.883, 21.503], [0.312, 2.08, 21.063], [2.152, 4.106, 19.638], [0.855, 8.908, 22.04], [5.986, 0.685, 19.733], [9.649, 6.353, 10.751], [9.018, 10.369, 18.189], [7.811, 5.227, 14.235], [6.273, 1.576, 15.472], [7.26, 7.782, 14.006], [8.25, 3.407, 15.982], [5.638, 6.486, 19.023], [2.7, 8.782, 12.47], [1.094, 5.403, 16.903], [2.896, 3.552, 16.611], [4.671, 7.256, 13.26], [3.787, 10.02, 16.448], [9.789, 7.021, 14.295], [8.016, 9.902, 16.637], [0.87, 8.006, 15.512], [4.613, 2.257, 12.4], [6.898, 0.882, 17.125], [6.685, 2.757, 14.17], [5.335, 5.888, 15.394], [10.448, 3.825, 15.016], [8.034, 7.838, 18.815], [6.755, 4.532, 15.775], [9.378, 10.243, 13.797]]}, "structure_after_r2SCAN": {"cell_angstrom": [10.5, 10.5, 29.0], "elements": "O O O Si O O Si Si O O O O O O Si O O Si Si O O O Si O O Si Si Si Si O O O Si Si O O O O O O O O O Si O Si O O O O O O Si Si Si O Si O Si O Si O O Si O Si Si O O O O O O O Hf Hf O O O Hf O O O Hf O Hf Hf O O O O Hf O Hf O O Hf O Hf O Hf O O Hf O Hf O O O O O O Hf O O O O Hf Hf Hf O O O O O Hf O Hf O O O Hf Hf Hf O O Hf O Hf O O O O O Ti O O Ti O O O O O O O Ti O Ti Pm Pm O O O O O Ti Ti", "tags": "01010100010011000111100111110000001010000111001100110011100000001111001121211112211112222111111121111222212212222111221122211112121121122122112111111111111111111111111", "positions_angstrom": [[1.491, 1.993, 8.779], [2.155, 4.361, 10.098], [9.067, 2.102, 5.273], [3.852, 7.764, 11.899], [9.126, 8.83, 7.43], [3.243, 6.256, 11.749], [10.117, 4.784, 8.154], [3.852, 3.66, 6.442], [1.049, 8.034, 7.497], [4.375, 8.268, 10.45], [8.272, 7.332, 5.43], [5.706, 0.946, 8.0], [7.491, 2.3, 9.502], [0.319, 10.16, 8.85], [5.2, 6.271, 7.056], [8.322, 10.027, 5.235], [3.523, 3.583, 8.002], [0.687, 0.92, 9.767], [4.473, 5.836, 13.917], [3.015, 5.972, 14.756], [8.622, 9.675, 12.198], [2.605, 4.09, 5.529], [10.39, 8.672, 8.433], [1.538, 0.286, 11.002], [8.769, 3.578, 11.79], [8.456, 2.332, 10.827], [7.304, 10.312, 11.508], [2.825, 5.229, 16.21], [1.323, 4.971, 5.904], [8.034, 4.657, 5.626], [4.728, 7.453, 6.05], [4.507, 6.543, 8.504], [7.152, 0.854, 8.751], [3.943, 8.838, 6.346], [2.245, 7.056, 9.578], [4.949, 4.838, 6.352], [9.85, 4.818, 9.71], [9.481, 3.463, 7.45], [6.614, 1.457, 5.554], [8.233, 0.871, 7.532], [0.058, 4.29, 5.164], [7.225, 10.169, 9.87], [0.801, 9.869, 13.422], [3.636, 7.753, 9.083], [1.112, 4.947, 7.532], [1.286, 8.006, 5.885], [9.842, 1.585, 10.411], [3.766, 2.371, 10.369], [4.82, 10.1, 5.92], [6.773, 6.34, 7.317], [9.599, 1.513, 13.714], [9.955, 7.801, 9.711], [9.26, 3.594, 5.833], [5.319, 1.043, 6.409], [2.751, 3.023, 9.312], [0.747, 6.095, 11.548], [2.074, 10.356, 12.476], [9.29, 6.03, 7.515], [9.034, 8.709, 5.806], [0.013, 8.662, 5.156], [8.076, 6.075, 6.434], [2.578, 8.879, 5.496], [1.52, 6.485, 5.407], [8.101, 0.973, 5.909], [5.955, 9.878, 12.306], [2.092, 5.847, 10.677], [8.517, 6.761, 13.576], [8.429, 6.601, 11.959], [3.565, 8.89, 7.925], [4.25, 2.17, 6.013], [3.025, 1.001, 13.03], [7.408, 1.423, 11.778], [7.191, 5.667, 22.94], [9.786, 5.38, 18.263], [4.479, 5.904, 23.04], [4.266, 5.517, 19.347], [6.044, 3.209, 16.552], [2.972, 1.266, 19.675], [0.655, 8.001, 17.712], [4.595, 2.001, 23.08], [8.503, 0.552, 23.082], [4.205, 1.079, 17.508], [0.364, 5.304, 21.052], [9.961, 8.983, 19.246], [4.519, 8.488, 15.398], [7.26, 7.594, 22.254], [1.697, 3.86, 21.471], [5.557, 7.617, 23.473], [0.277, 3.784, 23.06], [4.451, 8.984, 17.867], [3.709, 6.096, 17.349], [3.02, 2.661, 18.181], [6.865, 8.734, 16.41], [10.223, 3.912, 16.774], [8.629, 1.6, 20.673], [0.892, 2.581, 17.835], [9.853, 9.374, 22.876], [2.764, 6.74, 19.949], [6.719, 2.539, 18.383], [0.309, 7.467, 20.117], [10.052, 1.611, 19.121], [8.319, 8.352, 23.647], [8.606, 6.477, 21.109], [9.469, 5.404, 22.634], [5.986, 2.251, 21.647], [4.465, 10.418, 19.268], [3.009, 2.41, 21.998], [5.189, 5.691, 21.226], [0.649, 10.514, 19.796], [2.625, 5.316, 22.477], [3.274, 0.293, 23.24], [8.778, 9.308, 21.165], [6.681, 4.172, 21.492], [7.284, 5.81, 16.975], [3.58, 9.688, 20.929], [4.807, 3.558, 18.914], [10.552, 7.064, 23.12], [4.468, 9.231, 22.71], [6.052, 9.16, 14.193], [5.521, 7.338, 16.912], [4.926, 3.951, 23.555], [5.787, 0.312, 23.2], [8.314, 3.591, 22.538], [8.743, 2.813, 18.178], [9.662, 9.552, 15.521], [8.037, 6.164, 18.956], [7.56, 0.104, 14.723], [9.68, 2.096, 22.417], [4.647, 4.43, 13.222], [0.501, 0.646, 23.027], [7.219, 4.277, 19.637], [9.052, 3.42, 13.801], [7.123, 0.411, 21.574], [1.105, 6.324, 18.718], [2.25, 9.997, 16.015], [3.172, 7.644, 22.936], [1.982, 0.514, 21.506], [5.042, 0.553, 14.915], [1.589, 7.122, 21.728], [6.094, 9.065, 21.307], [0.582, 2.262, 20.871], [2.396, 4.283, 19.436], [1.131, 9.09, 21.843], [6.216, 0.834, 19.548], [9.691, 6.343, 10.722], [9.278, 10.547, 18.028], [7.992, 5.291, 14.118], [6.453, 1.648, 15.356], [7.424, 7.842, 14.013], [8.464, 3.544, 15.85], [5.856, 6.664, 18.837], [2.884, 8.898, 12.487], [1.287, 5.537, 16.699], [3.133, 3.685, 16.41], [4.874, 7.297, 13.121], [3.911, 10.098, 16.269], [9.958, 7.095, 14.157], [8.187, 9.972, 16.566], [0.992, 8.124, 15.376], [4.678, 2.305, 12.354], [7.136, 1.005, 17.012], [6.865, 2.812, 14.064], [5.489, 5.934, 15.238], [10.676, 3.88, 14.847], [8.322, 8.03, 18.568], [6.944, 4.649, 15.635], [9.503, 10.282, 13.73]]}, "notes_on_the_results": {"known_limit": "Where our DFT code holds a lanthanide's 4f shell in the core, it uses pslibrary's PAW files with an added f projector. That projector was set by agreement with VASP, so a repeat in VASP isn't wholly independent. "}, "run_times": ["melt and quench of 2 cells with the learned potential PET-MAD, 64 runs (167 atoms): 2,032 to 8,424 s each on 4 vCPUs (AMD EPYC, Intel Xeon).", "r²SCAN relaxation in our DFT code, 128 runs (167 atoms): 123 to 1,285 s each on 16 vCPUs (AMD EPYC, Intel Xeon).", "HSE06 single point in our DFT code, 4 runs (167 atoms): 502 to 1,219 s each on 16 vCPUs (AMD EPYC, Intel Xeon)."]}